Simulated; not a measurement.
{"material": "amorphous La₂O₃", "defect": "interstitial H", "method": "These results are calculated by density functional theory, in the hybrid HSE06 unless a key names another functional. The film is modelled by 6 periodic cells, with no surface, which were chosen from 9 for a low energy and a wide gap. First the learned potential PET-MAD-S 1.6 quenched them from the melt at about 400 K/ps, with springs to keep hot anions from pairing. r²SCAN then aged each by keeping whichever of over 100 local disturbances lowered it, and r²SCAN+rVV10 relaxed it to zero stress. Plain r²SCAN then relaxed its atoms once more. Each site is a random hollow of a cell. The film only relaxes about the defect, and isn't melted or annealed with it, so an impurity that was there during growth may be bonded otherwise. The search can move the defect by a bond or more, and to another place at each charge. Our plane-wave PAW DFT code relaxed each charge at fixed volume and spin, first in r²SCAN (500 eV) from distorted starts and from the neighbouring charges' structures, and then in HSE06 (450 eV) from the best of those, at Γ. Spin–orbit coupling and zero-point motion are left out. Charged cells have Kumagai and Oba's correction, and vertical levels that of Gake et al., both in our own code, with the film's dielectric constants from perturbation theory in r²SCAN, at Γ in one to three of its cells.", "known_error": "In our tests, mostly on vacancies, H and main-group guests in oxides and nitrides, a site's thermodynamic level in HSE06 moved by 0.05 eV in VASP at the same structures (root mean square), by 0.2 in a cell four times as large, and by 0.2 with 60% more starts, which moved a mean of six sites by 0.1. Most hardly moved, and a few by 1 eV or more. Those starts moved HSE06's vertical levels by 0.4 eV, and formation energies in both HSE06 and r²SCAN by 0.2, apart from two sites in Si₃N₄. Where we compared them, HSE06's gaps of such cells lay from about 1.5 eV under measured ones (SiO₂ and AlN) to about 1 over (Nb₂O₅), so whether a level near an edge is in a real film's gap isn't settled.", "check_against_measurements": "In HSE06, eleven vertical levels in amorphous oxides were 0.9 eV from measured absorption, photoemission and detrapping energies (root mean square), which misses our bar of 0.6, though an absorption also has the attraction that these leave out. The error in a change was 1.2 eV, against 2.1 for predicting none. HSE06's thermodynamic levels in two silicate glasses failed against redox potentials in melts: under 80% of pairs were in order, and changes were worse than predicting none. A melt compensates each charge and these cells don't, and the errors follow the defect's charge, by about 1 eV for each unit.", "definitions": "A level is the Fermi level at which two relaxed charges are equal in energy, whatever barrier lies between them. A vertical level keeps the atoms of its first charge, and has no attraction between electron and hole. Each method's edges are its own highest filled and lowest empty levels of the same cell with nothing added. They can be tail states, and they and the film's own traps can lie on the miscoordinated atoms that a fast quench leaves. U is the level at which a charge gains an electron less that at which it loses one. It is given only at sites where every carrier is on or beside the defect, so its mean needn't be the difference of the mean levels. A carrier counts as spread if under about half of it lies in a sphere of 15 atoms' volume. So small a cell can't hold a shallow, hydrogen-like state. A state with no unpaired electron is spin-restricted. Each method has its own state of each charge, which is the lowest that it found, except that one with a spread carrier has to be 0.7 eV lower to count, and one with a carrier trapped elsewhere 0.5 eV. Charges that weren't tried can be lower, as the film itself can trap further carriers. A bond is any contact within 0.45 Å of the covalent radii's sum that no third atom bridges at over 80°. Formation energies have the Fermi level at the method's own valence edge, and exchange atoms with H₂ molecules. They leave out what the glass itself gained, where undoing the defect shows a gain. An atom's spin or share is that in its Voronoi cell.", "charges_tried": ["+1", "0", "−1"], "site": "6 of 12", "place_angstrom": [5.4, 6.4, 3.98], "the_host_cells_atoms_by_number_of_bonds_in_r2scan": {"La": {"5": 3, "6": 23, "7": 14, "8": 2}, "O": {"3": 3, "4": 44, "5": 16}}, "structure_before_relaxing_made_from_the_r2scan_host": {"lattice_angstrom": [[11.763, 0.133, 0.508], [0.148, 12.619, -0.641], [0.507, -0.644, 12.442]], "positions_angstrom": {"La1": [4.9, 6.65, 0.11], "La2": [3.25, 6.05, 3.95], "La3": [11.26, 0.66, 9.32], "La4": [10.27, 8.8, 2.62], "La5": [2.39, 3.33, 6.77], "La6": [8.41, 4.09, 10.87], "La7": [2.24, -0.14, 11.68], "La8": [8.56, 5.63, 2.0], "La9": [11.44, 1.19, 5.77], "La10": [11.15, 10.33, 11.17], "La11": [7.39, 9.09, 0.15], "La12": [10.57, 4.49, 8.13], "La13": [5.77, 4.69, 7.75], "La14": [5.37, 11.52, 13.13], "La15": [9.02, 0.75, 11.76], "La16": [5.88, 3.0, 1.33], "La17": [10.83, 2.67, 1.48], "La18": [8.22, 11.24, 5.18], "La19": [4.63, 0.29, 8.05], "La20": [3.09, 0.0, 4.68], "La21": [10.42, 10.08, 7.62], "La22": [5.29, 2.91, 4.64], "La23": [7.67, 7.21, 9.2], "La24": [2.41, 2.78, 2.23], "La25": [2.46, 9.59, 0.31], "La26": [1.73, 9.49, 4.25], "La27": [8.2, 12.56, 1.99], "La28": [4.46, 2.84, 10.71], "La29": [0.79, 7.15, 7.1], "La30": [11.17, 6.83, 11.3], "La31": [8.42, 7.64, 5.76], "La32": [1.03, 3.37, 10.28], "La33": [7.15, 10.84, 9.11], "La34": [8.69, 2.94, 4.54], "La35": [11.38, 5.59, 4.7], "La36": [5.13, 8.79, 6.54], "La37": [3.19, 6.36, 9.71], "La38": [1.31, 6.09, 0.81], "La39": [11.7, 11.97, 2.15], "La40": [7.97, 1.79, 7.76], "La41": [2.54, 10.24, 7.99], "La42": [5.28, 9.07, 2.79], "O43": [1.47, 4.91, 2.9], "O44": [10.33, 1.34, 3.71], "O45": [7.55, 0.8, 4.77], "O46": [3.27, 7.17, 1.8], "O47": [4.41, 1.22, 3.04], "O48": [1.11, 7.24, 4.57], "O49": [9.79, 9.48, 5.41], "O50": [9.73, 9.42, 0.28], "O51": [0.74, 4.85, 6.16], "O52": [6.69, 0.79, 0.65], "O53": [1.86, 7.25, 11.5], "O54": [3.02, 7.94, 7.86], "O55": [6.02, 2.31, 9.01], "O56": [9.95, 2.95, 6.5], "O57": [3.56, 10.74, 2.41], "O58": [0.97, 1.09, 1.41], "O59": [6.95, 3.37, 6.25], "O60": [11.13, 8.57, 9.47], "O61": [6.77, 7.31, 1.73], "O62": [8.06, 9.31, 7.71], "O63": [3.36, 11.28, 6.01], "O64": [6.32, 3.8, 12.03], "O65": [1.75, 2.03, 4.67], "O66": [10.68, 6.77, 1.2], "O67": [4.11, 1.57, 6.24], "O68": [8.5, 3.43, 0.53], "O69": [10.13, 4.22, 3.13], "O70": [8.18, 4.81, 8.68], "O71": [12.67, 11.51, 9.62], "O72": [6.72, 9.39, 4.86], "O73": [3.74, 2.07, 0.28], "O74": [3.93, 10.87, 11.56], "O75": [0.88, 9.51, 6.49], "O76": [3.46, 4.86, 11.63], "O77": [0.66, 9.4, 2.09], "O78": [10.22, 12.44, 6.68], "O79": [3.91, 8.33, 4.59], "O80": [7.13, 3.88, 3.13], "O81": [4.99, 10.53, 8.24], "O82": [4.28, 4.15, 2.76], "O83": [9.38, 6.87, 3.82], "O84": [7.45, 9.13, 10.51], "O85": [1.0, 11.84, 3.81], "O86": [10.2, 6.61, 6.96], "O87": [9.74, 0.25, 0.97], "O88": [6.65, 10.83, 1.75], "O89": [8.63, 6.46, 11.32], "O90": [9.62, 11.54, 9.63], "O91": [4.85, 8.98, 0.29], "O92": [0.86, 3.81, 0.19], "O93": [3.5, 4.12, 8.79], "O94": [6.42, 6.92, 7.04], "O95": [0.72, 11.12, -0.45], "O96": [9.54, 11.03, 2.99], "O97": [9.22, 2.01, 9.71], "O98": [11.63, 1.48, 11.48], "O99": [3.16, 1.04, 9.76], "O100": [0.98, 5.73, 9.03], "O101": [10.74, 4.51, 10.67], "O102": [6.94, -0.33, 7.74], "O103": [5.66, 6.17, 9.94], "O104": [4.16, 4.63, 5.79], "O105": [12.28, 2.61, 8.56], "H106": [5.4, 6.4, 3.98]}}, "gap_in_hse06_ev": 4.62, "gap_in_r2scan_ev": 3.64, "levels": [{"charges": "+1/0", "above_valence_edge_in_hse06_ev": 4.0, "below_conduction_edge_in_hse06_ev": 0.62, "above_valence_edge_in_r2scan_ev": 3.26}, {"charges": "0/−1", "above_valence_edge_in_hse06_ev": 2.84, "below_conduction_edge_in_hse06_ev": 1.79, "above_valence_edge_in_r2scan_ev": 1.87}, {"charges": "+1/−1", "above_valence_edge_in_hse06_ev": 3.42, "below_conduction_edge_in_hse06_ev": 1.2, "above_valence_edge_in_r2scan_ev": 2.57}], "vertical_levels": [{"from_charge": "0", "to_charge": "+1", "above_valence_edge_in_hse06_ev": 2.81, "below_conduction_edge_in_hse06_ev": 1.81}], "u_by_charge_in_hse06_ev": {"0": -1.17}, "gained_by_the_glass_itself_in_hse06_ev": 0.02, "gained_by_the_glass_itself_in_r2scan_ev": 0.02, "states_in_hse06": [{"charge": "+1", "unpaired_electrons": 0, "carriers": "on or beside the defect", "lowest_of_the_charges_tried_at_fermi_levels": "below 3.42 eV", "formation_energy_in_hse06_ev": -3.26, "formation_energy_in_r2scan_ev": -2.45, "correction_included_in_hse06_ev": 0.06, "bonds_of_the_added_H": "O at 0.96 Å", "other_minima": [{"uncorrected_energy_over_this_in_hse06_ev": 0.15, "unpaired_electrons": 0}], "unpaired_electrons_tried_in_either_method": [0], "starts": {"HSE06": 2, "r²SCAN": 25}, "largest_force_ev_per_angstrom": 0.038, "relaxed_positions_of_atoms_that_moved_over_0.15_angstrom": {"La8": [8.71, 5.84, 1.84], "La18": [8.27, 11.02, 5.18], "La20": [2.92, -0.01, 4.73], "La22": [5.16, 2.78, 4.67], "La34": [8.6, 3.15, 4.45], "O44": [10.06, 1.34, 3.78], "O45": [7.03, 1.76, 3.47], "O47": [4.1, 1.21, 3.09], "O59": [6.88, 3.18, 6.2], "O65": [1.61, 2.03, 4.77], "O80": [7.06, 4.66, 3.25], "O83": [9.5, 6.97, 3.75], "O102": [6.93, -0.3, 7.53], "H106": [6.17, 5.02, 3.22]}}, {"charge": "0", "unpaired_electrons": 1, "carriers": "on or beside the defect", "formation_energy_in_hse06_ev": 0.75, "formation_energy_in_r2scan_ev": 0.81, "bonds_of_the_added_H": "O at 0.98 Å", "atoms_with_most_spin": [{"atom": "H106", "spin": 0.33}, {"atom": "La34", "spin": 0.11, "from_the_added_atom_angstrom": 4.5, "bonds": "O at 2.28, O at 2.35, O at 2.40, O at 2.41, O at 2.52, O at 2.56 Å"}], "other_minima": [{"uncorrected_energy_over_this_in_hse06_ev": 2.03, "unpaired_electrons": 1, "carriers": "some trapped elsewhere in the film"}], "unpaired_electrons_tried_in_either_method": [1], "starts": {"HSE06": 2, "r²SCAN": 26}, "largest_force_ev_per_angstrom": 0.04, "relaxed_positions_of_atoms_that_moved_over_0.15_angstrom": {"La1": [5.01, 6.65, -0.01], "La8": [8.97, 5.75, 1.76], "La9": [11.03, 0.97, 5.68], "La11": [7.39, 9.26, 0.18], "La14": [5.37, 11.65, 13.27], "La20": [2.81, 0.03, 4.76], "La22": [5.16, 2.81, 4.64], "La24": [2.46, 2.83, 2.07], "La27": [8.25, 12.75, 2.11], "La30": [11.33, 6.95, 11.28], "La32": [0.93, 3.46, 10.37], "La34": [8.64, 3.13, 4.54], "La38": [1.46, 6.14, 0.83], "O44": [10.25, 1.43, 3.48], "O45": [8.29, 0.76, 5.34], "O47": [4.04, 1.21, 3.12], "O61": [6.86, 7.27, 1.96], "O65": [1.38, 1.86, 5.05], "O66": [10.86, 6.85, 1.16], "O78": [10.3, 12.29, 6.84], "O80": [7.01, 2.25, 3.22], "O83": [9.57, 6.96, 3.74], "O84": [7.58, 9.19, 10.55], "O85": [0.83, 11.74, 3.76], "O88": [6.63, 10.99, 1.9], "O89": [8.21, 6.43, 11.56], "O91": [5.0, 8.98, 0.38], "O101": [10.67, 4.69, 10.83], "O105": [12.23, 2.73, 8.77], "H106": [6.72, 6.77, 2.79]}}, {"charge": "−1", "unpaired_electrons": 0, "lowest_of_the_charges_tried_at_fermi_levels": "above 3.42 eV", "formation_energy_in_hse06_ev": 3.58, "formation_energy_in_r2scan_ev": 2.69, "correction_included_in_hse06_ev": 0.03, "bonds_of_the_added_H": "La at 2.39, La at 2.42, La at 2.44, La at 2.74 Å", "other_minima": [{"uncorrected_energy_over_this_in_hse06_ev": 0.06, "unpaired_electrons": 0}], "unpaired_electrons_tried_in_either_method": [0], "starts": {"HSE06": 2, "r²SCAN": 19}, "largest_force_ev_per_angstrom": 0.022, "relaxed_positions_of_atoms_that_moved_over_0.15_angstrom": {"La2": [3.31, 5.82, 3.99], "La3": [11.49, 0.73, 9.26], "La5": [2.34, 3.17, 6.78], "La9": [11.52, 0.96, 5.88], "La18": [8.07, 11.24, 5.12], "La19": [4.7, 0.48, 8.2], "La20": [3.03, -0.12, 4.79], "La22": [5.37, 2.71, 4.67], "La26": [1.71, 9.37, 4.11], "La41": [2.35, 10.6, 7.53], "O45": [7.46, 0.78, 4.61], "O46": [3.37, 7.12, 1.94], "O47": [4.31, 1.1, 3.13], "O48": [1.26, 7.17, 4.6], "O49": [9.6, 9.53, 5.45], "O54": [3.01, 8.03, 7.74], "O56": [10.02, 2.82, 6.56], "O59": [6.99, 3.24, 6.3], "O62": [7.91, 9.28, 7.71], "O63": [1.55, 12.68, 6.48], "O73": [3.84, 2.14, 0.37], "O75": [0.71, 9.5, 6.33], "O77": [0.63, 9.26, 1.99], "O79": [3.48, 10.47, 5.43], "O81": [4.85, 10.7, 8.11], "O82": [4.33, 4.02, 2.84], "O84": [7.27, 9.11, 10.46], "O85": [0.99, 11.7, 3.65], "O86": [10.21, 6.55, 6.81], "O99": [3.21, 1.14, 9.9], "O104": [4.19, 4.43, 5.81], "O105": [12.26, 2.85, 8.74], "H106": [4.04, 8.02, 4.56]}}]}